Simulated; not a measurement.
{"formula": "Ba3Si4P6", "space_group": "P2_1/m", "property": "surface energy and band edges", "of": {"face": "(1 0 -1)", "termination": "half a plane of Ba, with Si at 0.14 Å beneath it as cut"}, "method": {"name": "r²SCAN on a slab, with HSE06 for the band edges that are marked so", "program": "dft", "known_error": "In our tests on ten faces, ionisation energies were on average 0.4 eV off in HSE06 and 0.8 in r²SCAN, and up to 1.1 and 1.7 too low (MgO), and seven faces' affinities 0.3 and 0.4 eV off on average, and up to 0.9 and 1.2; the surface energy is untested."}, "notes": ["The cut leaves half of one plane on each side, and a face that ends in a whole plane can have very different values.", "The cut breaks 15.0 Ba–P (3.28 to 3.40 Å) and 2.1 Si–P (2.29 Å) bonds per nm², for the two new faces together.", "The slab is bare and stoichiometric. A learned potential (PET-OMat) chose its cut and starting positions, from which r²SCAN relaxed it, with its middle held. A reconstruction may have been missed."], "structure": {"cell": {"a": 7.548, "b": 7.334, "c": 11.597, "beta": 99.36}, "sites": [["Ba", "2e", 0.0016, 0.25, 0.0062], ["Ba", "2e", 0.4124, 0.25, 0.6481], ["Ba", "2e", 0.9083, 0.25, 0.6371], ["Si", "2e", 0.3228, 0.25, 0.2974], ["Si", "2e", 0.8261, 0.25, 0.2974], ["Si", "4f", 0.4773, 0.5785, 0.9097], ["P", "2e", 0.1036, 0.25, 0.413], ["P", "2e", 0.6031, 0.25, 0.4133], ["P", "4f", 0.2024, 0.5022, 0.8178], ["P", "4f", 0.2936, 0.0023, 0.1822]], "relaxed_in": "r²SCAN", "starting_structure": "a measured one from the Crystallography Open Database", "slab": {"atoms": 78, "thickness_A": 20.3, "surface_cell": {"a": 7.33, "b": 12.77, "gamma": 90.0}}}, "values": {"surface_energy_J_per_m2": 0.59, "ionisation_energy_eV": 2.72, "electron_affinity_eV": 2.03, "ionisation_energy_hse06_eV": 2.94, "electron_affinity_hse06_eV": 1.86, "gap_at_face_eV": 0.69, "tensile_surface_stress_averaged_over_directions_N_per_m": 0.6, "outer_atoms_move_out_from_slab_middle_A": {"Ba": -0.42}}, "ground_state": {"method": "r²SCAN", "program": "dft", "energy_above_hull_meV_per_atom": 0, "magnetic_order": "none"}, "notes_on_the_results": {"notes": ["The remaining notes are on the crystal's structure and ground state.", "At its size, the gap in r²SCAN is typically 20 to 40% too narrow, by our tests, and can be under half the real one."]}, "run_times": {"this_property": ["The learned potential PET-OMat, first guess at the structure, which DFT may not use (26 atoms): 7 s on 4 vCPUs (Intel Xeon).", "The learned potential PET-OMat, screening and relaxations of candidate slabs, 4 runs: from 50 s (at most 128 atoms, 1 face) to 5.1 min (at most 128 atoms, 13 faces) on 16 vCPUs, summing to 12 min.", "r²SCAN relaxation in a fixed cell, 7 runs (cell with vacuum): from 13 s (26 atoms, 9 k-points, 4 steps) to 76 s (78 atoms, 15 k-points, 6 steps) on 16 vCPUs (AMD EPYC), summing to 4.7 min.", "r²SCAN single point, 11 runs: from 10 s (26 atoms, 48 k-points) to 1.8 min (78 atoms, 32 k-points, cell with vacuum) on 16 vCPUs (AMD EPYC), summing to 6.5 min.", "r²SCAN single point (26 atoms, 9 k-points, cell with vacuum): 24 s on 4 vCPUs (AMD EPYC).", "HSE06 single point with band energies (26 atoms, 24 k-points, bands at 1 k-point): 32 s on 32 vCPUs (AMD EPYC).", "r²SCAN single point with band energies (26 atoms, 24 k-points, bands at 1 k-point): 21 s on 4 vCPUs (AMD EPYC).", "r²SCAN single point with band energies, 3 runs: from 9 s (26 atoms, 32 k-points, bands at 1 k-point) to 97 s (78 atoms, 12 k-points, bands at 14 k-points, cell with vacuum) on 16 vCPUs (AMD EPYC), summing to 2.6 min.", "HSE06 single point, 3 runs (cell with vacuum): from 3.5 min (26 atoms, 9 k-points) to 86 min (52 atoms, 6 k-points) on 16 vCPUs (AMD EPYC), summing to 2.0 h.", "Together these used 39 vCPU-hours.", "These runs were for 3 cuts of its faces together."]}}